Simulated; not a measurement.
{"material": "amorphous SiO₂/largely crystalline HfO₂ with an oxide layer of Ac", "family": "dipole layers between amorphous silica and largely crystalline hafnia", "design": {"dopant": "Ac", "codopant": null, "share": 50}, "added_cations_1e14_per_cm2": {"Ac": 7.26}, "method": "Learned potentials made this structure. NEP89 quenched the two films, and PET-MAD relaxed them, and then, with every mass set to 25 u, melted the middle of the stack at 5000 K, held it at 3200 K for 4.5 ps, cooled it to 1400 K in 9 ps and then to 100 K, and relaxed it. r²SCAN at 500 eV (PAW, Γ point, dipole correction) then relaxed it for up to 12 steps, towards 0.12 eV/Å. Atoms tagged 0 stayed where the potentials put them, and those tagged 2 moved as one body. The undoped stacks' and crystalline oxides' values were calculated beforehand in the DFT code, with the same PAW files. A threshold shift is the vacuum step of a blank, which is the same stack with a layer of HfO₂, less this stack's.", "check_against_measurements": "This method missed its check: for six elements, differences between mean shifts were 0.32 V off, where 0.25 was allowed and predicting no change gives 0.44. That supports a large change's direction, and not its size. The other quantities are unchecked. No measured shift was compared for Ac.", "limits": "There is no silicon channel, gate metal or fixed charge, and the layer was put at the interface by hand. The potentials have no explicit long-range electrostatics. PET-MAD's energies favour large dipoles more than r²SCAN's do, so it probably exaggerates differences between layers. The slab's free faces can set its gap. The melt's height is fixed by an assumed volume for each oxide, which the added thickness mostly repeats.", "note": "This is one small glass. Its step scatters from glass to glass by 0.6 to 1.2 V, depending on the layer, so only the mean of many is a prediction. A state's shares are as the DFT code divides it among the atoms, and another division would give other shares.", "zero_of_the_shifts": "The blank only adds HfO₂ to HfO₂, which should shift nothing, yet its vacuum step lies 0.26 ± 0.05 V from that of the stack with no layer, for an unknown cause. So the zero of these shifts is unsure by about that much, and those from the blank were mostly more negative than the measured ones.", "threshold_shift_of_all_cells_V": {"mean": -0.705, "standard_error": 0.076, "cells": 128, "mean_from_the_stack_with_no_layer": -0.44}, "r2SCAN": {"vacuum_step_hafnia_less_silica_eV": -1.641, "slab_gap_eV": 3.85, "highest_filled_state_shares": {"Si": 0.03, "O": 0.94, "Hf": 0.0, "Ac": 0.02}, "lowest_empty_state_shares": {"Si": 0.0, "O": 0.4, "Hf": 0.6, "Ac": 0.01}, "threshold_shift_V": 0.161, "largest_force_left_eV_per_angstrom": 0.217, "dopants": {"Ac": {"effective_coordination_number": 5.9, "oxygen_bond_angstrom": 2.552, "share_of_its_oxygens_on_Si": 0.47, "share_of_its_oxygens_on_Hf": 0.59}}, "Si_O_Si_bridges": 41, "oxygens_on_one_Si": 14, "O_O_bonds": 0}, "structure_from_the_learned_potentials": {"cell_angstrom": [10.5, 10.5, 30.0], "elements": "Si O Si O O O O O O Si O O Si O O O Si O O O Si O O O Si O O O O O Si O Si Si Si Si Si Si O O O O O Si Si O O O Si O O Si O Si Si O O Si O Si O O O O Si O O O O O Si O O Hf O O O O O O O O Hf Hf O Hf O O Hf O O O O O O O O O Hf Hf Hf Hf Hf Hf Hf O Hf O O O O O Hf Hf Hf Hf O O O Hf O O O Hf O O O Hf O O O O O Hf Hf O O O O Hf O Hf O O O O O O Ac O O Ac Ac O O O O Ac O Ac Ac O Ac Ac", "tags": "00101001100001000111111100000101000011100011011011010110011001000110111021122122111211212121211222121211122111121121221122221122221212211212122111111111111111111111", "positions_angstrom": [[4.132, 8.754, 5.962], [2.688, 8.373, 5.26], [7.121, 10.499, 12.735], [7.721, 10.191, 6.323], [7.464, 9.306, 11.731], [3.812, 10.216, 6.57], [1.936, 1.716, 6.08], [3.068, 1.079, 12.978], [5.5, 0.318, 12.821], [5.612, 3.394, 6.674], [0.353, 2.418, 8.17], [10.269, 0.332, 6.676], [8.254, 7.881, 8.497], [9.304, 2.889, 10.35], [8.756, 3.938, 7.932], [3.432, 5.638, 8.38], [9.342, 2.672, 8.763], [1.799, 1.707, 10.796], [1.444, 8.756, 16.614], [4.052, 2.961, 10.236], [2.392, 10.079, 16.991], [5.424, 5.198, 10.339], [7.913, 1.309, 12.145], [1.398, 6.1, 9.878], [0.407, 1.832, 6.632], [3.043, 1.366, 8.35], [9.001, 9.326, 8.48], [4.945, 4.82, 6.25], [0.233, 7.231, 5.581], [1.517, 7.507, 12.309], [9.237, 6.753, 6.02], [3.245, 7.873, 10.095], [8.638, 3.799, 6.305], [2.546, 6.866, 9.005], [3.883, 5.871, 6.825], [1.753, 7.31, 6.107], [2.989, 7.688, 11.71], [5.902, 4.21, 14.399], [4.023, 0.382, 10.58], [9.83, 2.774, 5.804], [2.514, 5.866, 5.93], [5.71, 3.415, 8.278], [1.425, 3.284, 12.91], [1.572, 1.727, 12.444], [7.04, 8.724, 6.104], [6.696, 2.987, 10.648], [6.483, 5.369, 15.386], [8.46, 1.379, 8.286], [5.458, 3.658, 9.841], [8.639, 3.778, 12.58], [4.424, 7.41, 6.85], [7.788, 7.723, 11.561], [5.634, 8.903, 5.3], [5.343, 5.818, 11.832], [8.07, 2.801, 11.458], [9.16, 6.843, 7.643], [8.917, 5.226, 5.592], [3.182, 1.628, 9.926], [8.043, 7.356, 9.996], [3.354, 1.25, 6.781], [6.888, 8.104, 7.625], [9.086, 7.295, 12.394], [7.098, 3.296, 6.008], [4.581, 2.198, 6.27], [8.854, 0.055, 7.436], [3.643, 9.01, 12.427], [1.7, 1.031, 16.899], [1.863, 7.658, 7.727], [6.423, 6.989, 12.018], [3.863, 6.376, 12.183], [4.035, 0.029, 12.142], [8.114, 7.74, 5.357], [9.267, 1.621, 24.686], [4.966, 5.387, 16.869], [3.857, 6.475, 18.459], [6.458, 1.619, 24.736], [9.268, 5.124, 24.683], [8.156, 8.575, 21.117], [1.528, 3.37, 22.924], [4.023, 8.62, 24.687], [3.017, 8.712, 21.053], [6.526, 6.32, 17.753], [1.787, 10.248, 20.292], [0.062, 10.368, 24.313], [4.397, 3.972, 15.062], [1.337, 4.714, 19.37], [4.018, 1.626, 24.682], [8.018, 5.336, 21.194], [7.895, 1.621, 23.213], [8.328, 1.706, 21.048], [4.059, 6.869, 22.727], [5.346, 3.557, 17.508], [9.274, 8.622, 24.686], [5.682, 4.631, 12.866], [7.591, 10.386, 19.154], [4.015, 5.124, 24.688], [6.457, 5.119, 24.737], [4.053, 3.377, 22.727], [2.152, 7.095, 17.535], [5.312, 6.87, 24.313], [6.782, 6.083, 19.747], [2.646, 5.122, 23.211], [9.004, 3.632, 20.549], [9.871, 7.085, 20.707], [3.686, 6.765, 20.491], [6.778, 3.371, 22.923], [0.065, 6.87, 24.308], [10.358, 3.316, 19.036], [0.113, 0.612, 19.381], [5.147, 5.022, 20.341], [2.755, 1.406, 21.015], [9.304, 3.369, 22.729], [4.042, 3.281, 20.511], [10.336, 1.74, 17.528], [7.895, 5.121, 23.212], [6.668, 2.3, 18.281], [9.307, 10.369, 22.729], [1.208, 5.121, 24.734], [2.713, 5.016, 21.07], [9.05, 10.341, 20.525], [1.208, 1.619, 24.74], [6.464, 8.622, 24.738], [6.781, 10.37, 22.921], [5.307, 3.371, 24.311], [7.577, 4.045, 19.162], [3.233, 6.234, 16.064], [6.783, 6.872, 22.926], [5.315, 10.369, 24.311], [1.531, 10.371, 22.924], [4.058, 10.367, 22.73], [8.81, 6.765, 19.067], [9.308, 6.872, 22.726], [1.565, 6.852, 19.567], [2.65, 8.622, 23.213], [2.644, 1.621, 23.214], [2.819, 3.469, 18.992], [5.546, 7.648, 20.234], [1.534, 6.872, 22.919], [0.932, 5.519, 17.447], [0.058, 3.369, 24.313], [5.451, 1.931, 19.962], [7.899, 8.621, 23.214], [1.214, 8.619, 24.736], [0.207, 8.963, 20.702], [10.484, 5.107, 20.83], [7.592, 10.312, 14.267], [0.341, 5.893, 14.264], [6.688, 2.813, 14.542], [0.172, 5.381, 11.687], [6.112, 0.802, 17.04], [0.057, 3.132, 16.034], [0.043, 8.236, 14.212], [8.788, 5.46, 16.825], [8.393, 2.413, 17.283], [0.404, 0.844, 13.089], [3.699, 9.981, 16.094], [8.989, 7.59, 15.921], [4.76, 1.386, 15.277], [9.565, 0.249, 16.373], [7.717, 9.405, 16.82], [9.079, 1.962, 14.461], [2.749, 9.762, 18.606], [1.854, 4.385, 15.087], [5.411, 10.023, 20.561]]}, "structure_after_r2SCAN": {"cell_angstrom": [10.5, 10.5, 30.0], "elements": "Si O Si O O O O O O Si O O Si O O O Si O O O Si O O O Si O O O O O Si O Si Si Si Si Si Si O O O O O Si Si O O O Si O O Si O Si Si O O Si O Si O O O O Si O O O O O Si O O Hf O O O O O O O O Hf Hf O Hf O O Hf O O O O O O O O O Hf Hf Hf Hf Hf Hf Hf O Hf O O O O O Hf Hf Hf Hf O O O Hf O O O Hf O O O Hf O O O O O Hf Hf O O O O Hf O Hf O O O O O O Ac O O Ac Ac O O O O Ac O Ac Ac O Ac Ac", "tags": "00101001100001000111111100000101000011100011011011010110011001000110111021122122111211212121211222121211122111121121221122221122221212211212122111111111111111111111", "positions_angstrom": [[4.132, 8.754, 5.962], [2.688, 8.373, 5.26], [7.302, 10.598, 12.699], [7.721, 10.191, 6.323], [7.423, 9.391, 11.639], [3.812, 10.216, 6.57], [1.936, 1.716, 6.08], [3.239, 1.132, 12.96], [5.696, 0.408, 12.902], [5.612, 3.394, 6.674], [0.353, 2.418, 8.17], [10.269, 0.332, 6.676], [8.254, 7.881, 8.497], [9.348, 2.948, 10.328], [8.756, 3.938, 7.932], [3.432, 5.638, 8.38], [9.342, 2.672, 8.763], [1.917, 1.591, 10.753], [1.971, 8.684, 16.227], [4.056, 3.052, 10.217], [3.009, 9.887, 16.66], [5.547, 5.26, 10.282], [8.09, 1.373, 12.047], [1.394, 6.15, 9.875], [0.407, 1.832, 6.632], [3.043, 1.366, 8.35], [9.001, 9.326, 8.48], [4.945, 4.82, 6.25], [0.233, 7.231, 5.581], [1.747, 7.523, 12.347], [9.237, 6.753, 6.02], [3.333, 7.852, 10.057], [8.638, 3.799, 6.305], [2.546, 6.866, 9.005], [3.883, 5.871, 6.825], [1.753, 7.31, 6.107], [3.188, 7.727, 11.688], [6.268, 4.127, 14.231], [4.28, 0.502, 10.584], [9.83, 2.774, 5.804], [2.514, 5.866, 5.93], [5.71, 3.415, 8.278], [1.369, 3.16, 12.847], [1.723, 1.643, 12.382], [7.04, 8.724, 6.104], [6.722, 2.986, 10.603], [6.995, 5.294, 15.1], [8.46, 1.379, 8.286], [5.489, 3.703, 9.832], [8.629, 3.909, 12.506], [4.424, 7.41, 6.85], [7.884, 7.839, 11.555], [5.634, 8.903, 5.3], [5.531, 5.83, 11.802], [8.103, 2.878, 11.408], [9.16, 6.843, 7.643], [8.917, 5.226, 5.592], [3.304, 1.639, 9.914], [8.075, 7.369, 9.998], [3.354, 1.25, 6.781], [6.888, 8.104, 7.625], [9.246, 7.577, 12.339], [7.098, 3.296, 6.008], [4.581, 2.198, 6.27], [8.854, 0.055, 7.436], [3.862, 9.076, 12.332], [2.506, 0.927, 16.668], [1.863, 7.658, 7.727], [6.64, 6.951, 12.078], [4.071, 6.421, 12.176], [4.267, 0.114, 12.155], [8.114, 7.74, 5.357], [10.093, 1.605, 24.4], [5.554, 5.416, 16.652], [4.428, 6.362, 18.256], [7.284, 1.602, 24.45], [10.094, 5.107, 24.398], [8.957, 8.531, 20.855], [2.354, 3.353, 22.639], [4.849, 8.603, 24.401], [3.79, 8.683, 20.763], [7.142, 6.32, 17.5], [2.525, 10.175, 19.978], [0.888, 10.352, 24.027], [4.807, 4.008, 15.028], [2.062, 4.67, 19.029], [4.844, 1.61, 24.396], [8.8, 5.31, 20.912], [8.722, 1.604, 22.927], [9.158, 1.688, 20.784], [4.885, 6.852, 22.442], [6.008, 3.58, 17.33], [10.1, 8.605, 24.401], [5.821, 4.552, 12.74], [8.348, 10.352, 18.966], [4.841, 5.107, 24.402], [7.283, 5.103, 24.452], [4.879, 3.36, 22.441], [2.776, 7.144, 17.306], [6.138, 6.854, 24.027], [7.594, 6.124, 19.447], [3.473, 5.105, 22.925], [9.78, 3.604, 20.231], [10.686, 7.034, 20.385], [4.507, 6.762, 20.23], [7.604, 3.354, 22.638], [0.891, 6.854, 24.023], [11.121, 3.215, 18.742], [0.87, 0.518, 19.064], [5.935, 5.061, 20.101], [3.562, 1.339, 20.7], [10.13, 3.352, 22.444], [4.807, 3.342, 20.239], [11.059, 1.639, 17.173], [8.721, 5.104, 22.927], [7.336, 2.377, 18.108], [10.133, 10.352, 22.443], [2.035, 5.104, 24.448], [3.481, 5.016, 20.792], [9.837, 10.303, 20.263], [2.034, 1.603, 24.454], [7.29, 8.605, 24.453], [7.608, 10.353, 22.635], [6.134, 3.354, 24.025], [8.377, 4.062, 18.838], [3.881, 6.364, 15.841], [7.609, 6.855, 22.64], [6.141, 10.352, 24.025], [2.357, 10.354, 22.639], [4.884, 10.35, 22.444], [9.555, 6.766, 18.791], [10.134, 6.855, 22.441], [2.124, 6.825, 19.316], [3.476, 8.605, 22.927], [3.47, 1.604, 22.928], [3.572, 3.436, 18.71], [6.302, 7.671, 19.892], [2.36, 6.856, 22.633], [1.628, 5.502, 17.149], [0.884, 3.352, 24.027], [6.309, 2.072, 19.88], [8.726, 8.604, 22.928], [2.041, 8.602, 24.45], [0.997, 8.95, 20.51], [11.253, 5.026, 20.536], [8.01, 10.37, 14.125], [0.379, 5.816, 14.256], [6.941, 2.679, 14.407], [0.106, 5.547, 11.724], [6.377, 0.78, 17.306], [0.778, 3.046, 15.799], [0.344, 8.722, 14.038], [9.417, 5.671, 16.334], [8.987, 2.069, 17.008], [0.614, 0.636, 12.97], [4.352, 9.747, 15.825], [9.404, 7.854, 15.738], [4.998, 1.497, 15.517], [10.352, 0.215, 15.907], [8.216, 9.668, 16.589], [9.5, 2.12, 14.261], [3.282, 9.427, 18.254], [2.324, 4.625, 14.718], [6.147, 10.121, 20.173]]}, "run_times": ["melt and quench of 2 cells with the learned potential PET-MAD, 64 runs (164 atoms): 2,915 to 5,634 s each on 4 vCPUs (AMD EPYC, Intel Xeon).", "r²SCAN relaxation, 128 runs (164 atoms): 361 to 2,056 s each on 16 vCPUs (AMD EPYC, Intel Xeon).", "HSE06 single point, 4 runs (164 atoms): 862 to 1,192 s each on 16 vCPUs (AMD EPYC)."]}